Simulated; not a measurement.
{"film": "amorphous In–Ga–Zn oxide (In:Ga:Zn = 3:1:2)", "defect": "an oxygen vacancy", "method": "Plane-wave PAW DFT in VASP 6.6.1, with the potentials In_d, Ga_d_GW, Zn, O and H, at 450 eV, in a periodic amorphous cell of about 72 metal atoms, made self-consistent at the one k-point (¼, ¼, ¼). Each run begins with a rough one in PBEsol, which in a charged cell gives a BRMIX warning, as it starts from neutral atoms. Every run is a single point at a structure that r²SCAN relaxed in our DFT code, in a cell that a learned potential had quenched. A defect's structure is a minimum from a search about one site. It needn't be the lowest there, nor its charge the stable one. The cell has one defect for about 100 O, and a uniform background cancels any charge. Its O are matched to the perfect film's by the least movement, which also names any vacant site, and a distance from the defect is from the nearest of that site and its H. r²SCAN and LAK are meta-GGAs, and HSE06 is a screened hybrid. A hyperfine coupling, as ESR or ENDOR sees it, is between the cell's one unpaired electron and a nucleus, with the atoms at rest, scalar relativity and no spin–orbit coupling. It has an isotropic (Fermi contact) part and a dipolar one, and its principal values include both. The core's polarisation is included for O, and left out for the metals. The nuclear g-factors are 5.586 for ¹H, −0.758 for ¹⁷O, 1.231 for ¹¹⁵In, 1.344 for ⁶⁹Ga and 0.350 for ⁶⁷Zn, from PySCF's table. An atom's spin is that within its own sphere, so the atoms' spins add up to less than one, and H's small sphere holds only about 37% of a neutral H atom's. The spread is the share of the atoms over which the spin lies, by the participation ratio of their spins' sizes. The pattern's standard deviation is that in field of all the ESR lines together, resolved splittings included, from the couplings of all the cell's In, Ga and H, taken as those isotopes, over all directions, at a g of 2 and in a much greater field. It isn't one line's width, and where one nucleus gives most of it, ESR may see separate lines. In, Ga and Zn count as bonded to O within 2.65, 2.35 and 2.5 Å, and to H within 2.45, 2.2 and 2.25, and H to O within 1.3.", "film's_making": "The film is modelled by 7 cubic, periodic and stoichiometric cells of 168 atoms, with no surface and no hydrogen of their own. A learned potential cooled each from a melt, at 10 K/ps from 1,900 to 700 K, at no pressure. 1 more of this film's cells was dropped for beginning to crystallise. r²SCAN relaxed the cells to zero pressure, though a cube keeps a shear stress of about 1 GPa, and aged them: it put a vacancy (neutral, and +2) or a proton at each O, or a hydride beside each metal atom, relaxed, undid that and relaxed again, and kept any form that was over 0.04 eV lower with no O–O or metal–metal bond. A wider search can still find lower ones. A sputtered or ALD film isn't made so, and its structure may differ.", "known_errors": "Such a form is almost never the stable one, and many sites have none. Of about 2,100, 99% lay over the mean of the two neighbouring charges in HSE06, and a neutral H atom by 1.7 to 3.2 eV. In eight small radicals in r²SCAN, each element's largest principal values were on average within 3% of those of PySCF with all electrons. In another, whose spin lies in a p orbital of O, r²SCAN's isotropic part there was 50% too large, and HSE06's 4%. At a Zn with spin in its d shell, the core's term that is left out can exceed the isotropic coupling. In six defects' cells in r²SCAN, four k-points moved the largest isotropic coupling by at most 3%, though in three the gap closed, so a larger cell, which wasn't tried, might not hold the electron so. LAK's and HSE06's values are at r²SCAN's structure, and would differ at their own. No second code has repeated a film.", "lab_check": "Against the largest principal values at ten nuclei, of interstitial Zn in ZnSe, H in CaF₂, muonium in MgO and the radicals ZnH, GaO and InO, HSE06's median miss was 5%, with eight within 30%, which passes our bars of 15% and three quarters. r²SCAN's was 5%, and LAK's 6%. But the only Ga and In among them, in GaO and InO, were 46 and 68% too small in HSE06, 30 and 44% in r²SCAN, and 10 and 12% in LAK. We found no measured coupling of a vacancy, or in a film.", "series": "Hyperfine couplings: oxygen vacancies in amorphous In–Ga–Zn oxide (In:Ga:Zn = 3:1:2)", "cell": {"name": "cell 1, site 154, from a later search", "atoms_with_no_defect": "In36 Ga12 Zn24 O96", "side_Å": 12.97, "film's_density_g/cm³": 6.19}, "charge": "+1", "metals_about_the_vacant_site_in_the_perfect_film": "InGaZn2", "atoms_within_4_Å_of_the_defect_or_described_below,_by_their_numbers_in_this_cell,_xyz_in_Å": "the vacant site: 0.00 0.00 0.00; Zn 68: -1.47 1.39 -0.48; Zn 52: -1.58 -1.11 0.82; In 17: 1.17 -0.69 -2.10; O 96: 2.74 -0.29 -0.65; O 74: -0.45 1.72 2.23; O 89: 1.27 1.50 -2.11; Ga 41: 1.35 1.45 2.12; O 76: -0.69 -2.74 1.11; O 161: 2.04 2.28 0.63; O 110: 0.92 -2.69 -1.33; O 83: -2.58 -1.53 -0.91; Ga 47: 2.67 1.57 -0.90; O 105: -1.82 1.31 -2.34; O 144: 1.97 -0.18 2.65; O 128: -0.87 3.26 -0.22; O 160: -2.66 -0.24 2.22; O 112: -0.64 -1.40 -3.12; Zn 54: 1.08 -3.32 0.51; In 5: 3.29 -1.14 1.25; In 10: -1.24 -3.01 -1.76; O 109: -3.42 1.92 -0.07; In 7: -2.26 2.86 -3.73", "about_this_form": ["In r²SCAN this form's highest filled level lies over the conduction edge or within 0.6 eV of it, so in a larger cell the band may take its electrons.", "The perfect film here is a lower form of the cell, to which the search for this defect led."], "electrons": "one more than O²⁻, OH⁻, H⁻ and H₂ need", "spin's_spread": {"r²SCAN": 0.093, "LAK": 0.08, "HSE06": 0.072}, "atom_with_the_most_spin_in_its_sphere": {"r²SCAN": "Zn 68", "LAK": "Zn 68", "HSE06": "Zn 68"}, "nuclei,_which_are_any_H_and_the_atoms_with_the_most_spin_or_contact_density": [{"nucleus": "⁶⁷Zn of atom 68", "neighbours": "O at 1.89, 1.99 and 2.06 Å; nearest metal Zn at 2.82 Å", "from_the_defect_Å": 2.08, "in_the_perfect_film": "O at 1.88, 1.98, 1.99 and 2.11 Å; nearest metal Zn at 2.96 Å", "moved_from_there_Å": 0.28, "spin_in_s,_p_and_d": {"r²SCAN": "0.063 0.047 -0.002", "LAK": "0.069 0.053 -0.002", "HSE06": "0.070 0.050 -0.001"}, "isotropic_coupling_MHz": {"r²SCAN": 285, "LAK": 300, "HSE06": 307}, "principal_values_MHz": {"r²SCAN": [277, 279, 300], "LAK": [290, 292, 317], "HSE06": [297, 299, 323]}}, {"nucleus": "⁶⁷Zn of atom 52", "neighbours": "O at 1.88, 1.97 and 2.04 Å; nearest metal Zn at 2.82 Å", "from_the_defect_Å": 2.09, "in_the_perfect_film": "O at 1.89, 2.00, 2.03 and 2.05 Å; nearest metal Zn at 2.96 Å", "moved_from_there_Å": 0.12, "spin_in_s,_p_and_d": {"r²SCAN": "0.036 0.032 0.006", "LAK": "0.037 0.035 0.006", "HSE06": "0.041 0.035 0.006"}, "isotropic_coupling_MHz": {"r²SCAN": 161, "LAK": 161, "HSE06": 178}, "principal_values_MHz": {"r²SCAN": [154, 155, 174], "LAK": [153, 154, 176], "HSE06": [170, 171, 192]}}, {"nucleus": "¹⁷O of atom 83", "neighbours_(and_how_many_O_each_metal_has)": "Ga at 1.90 Å (4 O), Zn at 2.04 Å (3 O), In at 2.17 Å (6 O), In at 2.49 Å (6 O)", "from_the_defect_Å": 3.14, "in_the_perfect_film": "Ga at 1.89 Å (4 O), Zn at 2.05 Å (4 O), In at 2.17 Å (6 O), In at 2.49 Å (6 O)", "moved_from_there_Å": 0.08, "spin_in_s,_p_and_d": {"r²SCAN": "0.007 0.029 0.000", "LAK": "0.007 0.032 0.000", "HSE06": "0.007 0.027 0.000"}, "isotropic_coupling_MHz": {"r²SCAN": -60.3, "LAK": -61.8, "HSE06": -67.0}, "principal_values_MHz": {"r²SCAN": [-54.5, -54.6, -71.6], "LAK": [-56.0, -56.1, -73.4], "HSE06": [-61.1, -61.5, -78.5]}}, {"nucleus": "¹⁷O of atom 74", "neighbours_(and_how_many_O_each_metal_has)": "Ga at 1.82 Å (4 O), Zn at 2.02 Å (4 O), In at 2.12 Å (5 O)", "from_the_defect_Å": 2.85, "in_the_perfect_film": "Ga at 1.85 Å (4 O), Zn at 1.97 Å (4 O), In at 2.12 Å (5 O)", "moved_from_there_Å": 0.31, "spin_in_s,_p_and_d": {"r²SCAN": "0.004 0.019 0.000", "LAK": "0.004 0.024 0.000", "HSE06": "0.005 0.016 0.000"}, "isotropic_coupling_MHz": {"r²SCAN": -39.0, "LAK": -40.7, "HSE06": -41.5}, "principal_values_MHz": {"r²SCAN": [-34.9, -35.1, -47.1], "LAK": [-36.0, -36.1, -50.1], "HSE06": [-37.6, -37.9, -49.1]}}, {"nucleus": "¹¹⁵In of atom 17", "neighbours": "O at 2.10, 2.16, 2.18, 2.19 and 2.20 Å; nearest metal Ga at 2.97 Å", "from_the_defect_Å": 2.5, "in_the_perfect_film": "O at 2.16, 2.18, 2.20, 2.23, 2.23 and 2.39 Å; nearest metal Ga at 2.93 Å", "moved_from_there_Å": 0.14, "spin_in_s,_p_and_d": {"r²SCAN": "0.007 0.003 0.002", "LAK": "0.006 0.002 0.002", "HSE06": "0.009 0.004 0.002"}, "isotropic_coupling_MHz": {"r²SCAN": 229, "LAK": 173, "HSE06": 246}, "principal_values_MHz": {"r²SCAN": [224, 225, 239], "LAK": [167, 168, 183], "HSE06": [239, 240, 260]}}, {"nucleus": "¹¹⁵In of atom 7", "neighbours": "O at 2.09, 2.10, 2.13, 2.14 and 2.15 Å; nearest metal Ga at 3.30 Å", "from_the_defect_Å": 5.22, "in_the_perfect_film": "O at 2.10, 2.10, 2.12, 2.12 and 2.15 Å; nearest metal Zn at 3.26 Å", "moved_from_there_Å": 0.06, "spin_in_s,_p_and_d": {"r²SCAN": "0.006 0.001 0.001", "LAK": "0.006 0.001 0.001", "HSE06": "0.006 0.001 0.001"}, "isotropic_coupling_MHz": {"r²SCAN": 195, "LAK": 164, "HSE06": 175}, "principal_values_MHz": {"r²SCAN": [193, 194, 198], "LAK": [162, 163, 168], "HSE06": [173, 174, 179]}}], "ESR_pattern's_standard_deviation_mT": {"whole": {"r²SCAN": 44.5, "LAK": 34.1, "HSE06": 41.2}, "without_the_nucleus_that_adds_most": {"r²SCAN": 37.8, "LAK": 29.1, "HSE06": 32.5}}, "run_times": ["r²SCAN single point with spin, and hyperfine couplings, in VASP (167 atoms): 2,441 s on 16 vCPUs (AMD EPYC).", "LAK single point with spin, and hyperfine couplings, in VASP (167 atoms): 1,883 s on 16 vCPUs (AMD EPYC).", "HSE06 single point with spin, and hyperfine couplings, in VASP (167 atoms): 3,534 s on 32 vCPUs (AMD EPYC)."]}